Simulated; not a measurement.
{"formula": "RbEuBi", "space_group": "P4/nmm", "property": "magnetic ground state among collinear orders", "method": {"name": "r²SCAN+rVV10", "program": "dft", "known_error": "On compounds whose moments are Eu's in our tests, it told rightly whether a magnet has a net moment or is an antiferromagnet in 40 of 65, gave a net moment to 25 of the 51 antiferromagnets, and gave moments to all 6 that have no magnetic order. Its competing phases and elements may have used any of our builds. Put on one zero, their energies agreed within 0.13 meV per atom in nine of ten, but about one magnetic run in fifty ended in another state."}, "notes": ["The moments are spins alone, and a site's is that within a sphere whose radius is about 0.4 of its atom's shortest bond.", "The values with spin–orbit coupling rest on a further run, with no atom moved and the spins started along c. All the others leave it out.", "r²SCAN can make the volume of a compound of divalent Eu 5% too small.", "r²SCAN puts europium's filled 4f states too high, so the real gap may be much wider than r²SCAN's.", "The ground state's two gaps alone don't show whether spin–orbit coupling has inverted the bands.", "With spin–orbit coupling a gap in r²SCAN+rVV10 is usually too narrow, unless the bands are inverted, so it needn't be nearer the real one than the gap without."], "caution": "Some of these results are doubtful; see the notes after them.", "values": {"magnetic_order": "ferromagnetic", "kind_of_order_is_decided_in_this_method": false, "net_moment_μB_per_formula_unit": 7.0, "magnetisation_T": 0.61, "site_moments_μB": {"Eu": 6.93, "Bi": -0.07}, "with_spin_orbit": {"sizes_of_spin_moments_μB": {"Eu": 6.91}, "net_spin_moment_μB_per_formula_unit": 6.98}, "without_it_on_the_same_k_points": {"sizes_of_spin_moments_μB": {"Eu": 6.93}, "net_spin_moment_μB_per_formula_unit": 7.0}, "list_of_orders": [{"order": "parallel spins", "energy_meV_per_magnetic_atom": 0}, {"order": "spins opposed in none of the Eu–Eu pairs at 3.92 Å, none at 5.55 Å and all at 8.74 Å", "energy_meV_per_magnetic_atom": 0.3}, {"order": "spins opposed in half of the Eu–Eu pairs at 3.92 Å, all at 5.55 Å and all at 8.74 Å", "energy_meV_per_magnetic_atom": 1.9}, {"order": "spins opposed in half of the Eu–Eu pairs at 3.92 Å, all at 5.55 Å and none at 8.74 Å", "energy_meV_per_magnetic_atom": 2.0}, {"order": "spins opposed in all of the Eu–Eu pairs at 3.92 Å, none at 5.55 Å and all at 8.74 Å", "energy_meV_per_magnetic_atom": 15.5}]}, "structure": {"origin_choice": 2, "cell": {"a": 5.545, "c": 8.737}, "sites": [["Rb", "2c", 0.25, 0.25, 0.3675], ["Eu", "2a", 0.75, 0.25, 0], ["Bi", "2c", 0.25, 0.25, 0.7919]], "relaxed_in": "r²SCAN+rVV10", "starting_structure": "a calculated one, made by putting other elements into a structure from the Materials Project or the Crystallography Open Database and relaxing it with the learned potential PET-OMat"}, "ground_state": {"method": "r²SCAN+rVV10", "program": "dft", "energy_above_hull_meV_per_atom": 15}, "notes_on_the_results": {"notes": ["By their coarse meshes of k-points, the list's energies can be several meV off.", "The magnetic order is undecided, since the lowest states are too close to rank with confidence. One of them has opposed spins and no net moment, and the values are for another.", "This is the lowest state found from eight collinear starts. The list's distances and energies, per Eu, are from rougher runs with fewer k-points, on the structure relaxed from parallel spins. With the full k-points, and relaxed only where that promised a gain, the best other state lies 0.5 meV per Eu higher. The gap depends on the order: in r²SCAN+rVV10 and on the same k-points, another state, with opposed spins and no net moment, has a gap that is 0.06 eV wider. The list leaves out further states, from +5.3 up."]}}